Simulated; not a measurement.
{"material": "amorphous B₄₇Si₃₁Ge₂₂ oxide", "family": "silicate glasses and oxynitrides", "design": {"base": "B", "second": "Ge", "second_percent": 22, "third": "Si", "third_percent": 31, "fourth": null, "fourth_percent": 0, "nitrogen": 0}, "nominal_atomic_percent": {"B": 17.0, "Ge": 7.96, "O": 63.83, "Si": 11.21}, "method": "One cell of this glass, which learned potentials quenched from the melt and DFT then relaxed. One cell's values scatter about the glass's. Springs kept the hot anions from pairing. So fast a quench leaves more disorder than a real glass has, and the composition may really crystallise or unmix. VASP then calculated the cells in r²SCAN+rVV10 at one k-point, without spin. A cell counts as relaxed if no force is over 0.15 eV/Å. A learned potential proposes how the ions follow a strain or a field, and directions in which it slides are pinned. That can leave one cell's modulus a fifth too high. The moduli are Voigt's averages, an upper bound. Neighbours are counted within 1.32 times the cation's usual distance to its three nearest anions, and their means are over the cations. The mean bond length averages each kind of bond's median. The formation energy is from the elements' crystals and molecules, whose runs had their own cutoff and k-meshes, with no correction. The electrons' responses are plain r²SCAN's. The spectrum is of independent electrons on a finer mesh, with the empty bands raised by HSE06's shift. Tauc's line is fitted where α is 30,000 to 200,000 per cm, and no gap is given where it ends well below the cells' lowest transitions. The index is at 633 nm, from ε∞ in a finite field, with that spectrum's dispersion.", "check_against_measurements": {"summary": "Against measurements on dense films and bulk glasses of oxides and oxynitrides, this method's mean error, and its root-mean-square error in a change, were: density 1% low and 5% (45 cases); Young's modulus 18% low and 21% (29 cases); index 1% high and 3% (34 cases); dielectric constant κ 3% low and 37% (76 cases); Tauc gap 13% low and 23% (31 cases, and 1 with no value). Over amorphous materials of all sorts, they were 1% high and 2% for 50 bond lengths, and 1% high and 13% for 53 coordination numbers. No formation energy or thermal conductivity was compared.", "properties": {"density": {"bar": "met", "least_change_taken_as_resolved": "12%"}, "Young's modulus": {"bar": "missed, with an error in a change of 21% (23% among films), against a bar of 11% and 64% for predicting no change", "least_change_taken_as_resolved": "26%"}, "refractive index": {"bar": "missed, with an error in a change of 4.1% among films, against a bar of 3.5% and 19% for predicting no change", "least_change_taken_as_resolved": "7%"}, "dielectric constant κ": {"bar": "missed, with an error in a change of 37% (45% among films), against a bar of 15% and 90% for predicting no change", "least_change_taken_as_resolved": "57%"}, "Tauc gap": {"bar": "missed, with an error in a change of 23%, against a bar of 9% and 39% for predicting no change", "least_change_taken_as_resolved": "26%"}, "mean bond length": {"bar": "missed, with an error in a change of 2.7% among films, against a bar of 2% and 22% for predicting no change", "least_change_taken_as_resolved": "4%"}, "mean coordination number": {"bar": "missed, with an error in a change of 13% (15% among films), against a bar of 10% and 69% for predicting no change", "least_change_taken_as_resolved": "17%"}}}, "atoms_in_the_cell": {"B": 18, "Ge": 8, "O": 65, "Si": 11}, "density_g_per_cm3": 2.512, "youngs_modulus_gpa": 39.842, "mean_coordination": 3.514, "mean_bond_length_angstrom": 1.546, "formation_energy_ev_per_atom": -2.483, "static_dielectric_constant": 4.087, "refractive_index": 1.512, "tauc_gap_ev": 6.863, "bulk_modulus_gpa": 30.261, "shear_modulus_gpa": 15.556, "electronic_dielectric_constant": 2.259, "hse06_gap_between_levels_at_gamma_ev": 6.742, "failures": [], "structure_from_the_learned_potential": {"cubic_cell_side_angstrom": 11.219, "positions_angstrom": {"B": [[0.891, 7.81, 1.145], [0.509, 7.639, 7.511], [10.452, 4.048, 9.525], [9.112, 10.889, 7.945], [3.037, 8.757, 0.143], [5.224, 2.571, 4.536], [2.476, 2.52, 10.741], [0.179, 9.952, 8.373], [2.451, 10.095, 3.226], [6.269, 0.735, 9.322], [10.444, 1.267, 4.666], [8.677, 0.459, 3.25], [3.897, 4.595, 10.941], [0.04, 10.08, 4.112], [3.352, 5.56, 3.827], [0.954, 2.049, 6.018], [9.84, 0.589, 1.165], [10.679, 6.532, 2.727]], "Ge": [[10.169, 6.275, 0.069], [8.862, 1.674, 9.846], [2.526, 2.964, 3.901], [4.558, 8.001, 7.171], [1.069, 4.95, 7.55], [6.169, 4.968, 4.354], [1.796, 0.953, 8.604], [1.376, 1.006, 1.763]], "O": [[8.685, 0.394, 1.879], [8.05, 10.723, 4.006], [7.904, 7.97, 8.291], [1.289, 2.365, 2.83], [3.679, 5.088, 9.695], [1.838, 1.515, 0.182], [4.734, 5.312, 0.543], [6.327, 3.26, 4.052], [11.098, 0.056, 4.762], [10.352, 6.309, 4.038], [9.884, 5.941, 1.767], [2.284, 2.475, 9.384], [10.1, 9.954, 7.942], [10.917, 4.949, 10.442], [5.146, 3.777, 7.945], [3.262, 3.452, 0.16], [4.669, 6.331, 7.596], [6.16, 6.85, 10.033], [9.878, 1.04, 11.115], [2.718, 4.502, 7.361], [7.687, 5.412, 8.398], [1.011, 6.573, 8.221], [4.037, 8.848, 8.572], [7.217, 1.218, 10.206], [9.283, 5.32, 6.296], [6.772, 5.558, 5.875], [9.33, 0.953, 8.34], [8.715, 6.737, 10.482], [8.36, 8.642, 5.663], [0.577, 5.062, 5.878], [9.361, 1.471, 3.87], [3.194, 6.857, 3.456], [0.701, 10.928, 9.186], [4.158, 2.361, 3.699], [2.147, 2.464, 5.529], [7.495, 3.279, 6.925], [11.154, 3.868, 8.359], [0.907, 1.367, 7.183], [3.623, 9.461, 3.475], [6.053, 1.341, 8.129], [0.537, 7.308, 2.374], [10.221, 9.238, 3.862], [5.529, 10.864, 9.703], [6.006, 8.818, 6.688], [4.44, 5.162, 4.57], [3.886, 7.708, 11.177], [11.029, 0.236, 1.775], [9.293, 3.356, 9.783], [5.236, 2.169, 5.84], [6.944, 5.809, 3.066], [7.991, 8.249, 3.041], [1.3, 9.668, 3.817], [5.58, 7.87, 3.951], [3.251, 9.953, 10.734], [2.393, 4.661, 3.505], [10.979, 2.292, 5.366], [0.135, 7.566, 0.022], [1.985, 8.615, 1.018], [0.908, 8.862, 8.001], [2.569, 11.153, 2.378], [3.561, 8.097, 5.753], [7.885, 10.478, 7.511], [3.328, 0.16, 8.427], [6.088, 7.517, 1.328], [10.921, 7.46, 6.413]], "Si": [[7.847, 4.877, 6.879], [6.009, 2.636, 7.193], [10.551, 6.064, 5.608], [8.629, 9.209, 4.174], [4.054, 10.262, 9.343], [7.562, 8.945, 7.046], [4.061, 4.943, 8.135], [6.649, 7.388, 2.829], [5.225, 6.84, 0.144], [3.987, 8.075, 4.184], [7.61, 6.745, 9.308]]}}, "structure_relaxed_by_dft": {"cubic_cell_side_angstrom": 11.198, "positions_angstrom": {"B": [[0.882, 7.813, 1.153], [0.529, 7.631, 7.494], [10.439, 4.049, 9.497], [9.098, 10.874, 7.934], [3.027, 8.757, 0.153], [5.202, 2.546, 4.514], [2.466, 2.523, 10.734], [0.19, 9.937, 8.373], [2.464, 10.074, 3.218], [6.268, 0.718, 9.305], [10.41, 1.284, 4.658], [8.639, 0.456, 3.242], [3.891, 4.584, 10.945], [0.055, 10.07, 4.111], [3.341, 5.547, 3.808], [0.937, 2.053, 6.019], [9.818, 0.582, 1.159], [10.644, 6.514, 2.721]], "Ge": [[10.158, 6.269, 0.059], [8.853, 1.684, 9.83], [2.503, 2.96, 3.891], [4.538, 7.981, 7.163], [1.078, 4.941, 7.527], [6.153, 4.944, 4.329], [1.793, 0.962, 8.606], [1.367, 0.99, 1.754]], "O": [[8.658, 0.396, 1.868], [8.016, 10.688, 3.992], [7.864, 7.956, 8.27], [1.268, 2.355, 2.819], [3.699, 5.053, 9.683], [1.828, 1.497, 0.17], [4.714, 5.316, 0.571], [6.306, 3.238, 4.024], [11.103, 0.089, 4.723], [10.311, 6.292, 4.028], [9.853, 5.924, 1.752], [2.277, 2.493, 9.372], [10.082, 9.931, 7.952], [10.921, 4.951, 10.411], [5.156, 3.762, 7.916], [3.242, 3.45, 0.193], [4.677, 6.314, 7.587], [6.144, 6.83, 10.024], [9.88, 1.057, 11.092], [2.726, 4.485, 7.344], [7.663, 5.395, 8.379], [1.033, 6.563, 8.205], [4.006, 8.828, 8.56], [7.211, 1.212, 10.191], [9.28, 5.318, 6.305], [6.766, 5.535, 5.846], [9.314, 0.964, 8.322], [8.707, 6.736, 10.447], [8.327, 8.605, 5.651], [0.596, 5.055, 5.85], [9.314, 1.467, 3.875], [3.208, 6.846, 3.426], [0.706, 10.912, 9.195], [4.129, 2.338, 3.681], [2.128, 2.478, 5.524], [7.496, 3.256, 6.898], [11.136, 3.858, 8.329], [0.908, 1.359, 7.179], [3.641, 9.446, 3.472], [6.052, 1.325, 8.112], [0.525, 7.298, 2.377], [10.204, 9.233, 3.883], [5.534, 10.819, 9.68], [5.97, 8.826, 6.68], [4.423, 5.138, 4.561], [3.868, 7.702, 11.151], [11.002, 0.213, 1.776], [9.274, 3.369, 9.77], [5.229, 2.142, 5.819], [6.92, 5.786, 3.034], [7.997, 8.217, 3.027], [1.313, 9.648, 3.808], [5.589, 7.842, 3.969], [3.244, 9.953, 10.722], [2.37, 4.657, 3.485], [10.933, 2.303, 5.379], [0.133, 7.573, 0.019], [1.977, 8.618, 1.032], [0.926, 8.857, 7.98], [2.577, 11.131, 2.366], [3.54, 8.061, 5.742], [7.873, 10.464, 7.486], [3.328, 0.173, 8.419], [6.059, 7.533, 1.336], [10.916, 7.451, 6.395]], "Si": [[7.839, 4.857, 6.861], [6.008, 2.612, 7.168], [10.539, 6.053, 5.593], [8.612, 9.184, 4.169], [4.048, 10.243, 9.33], [7.531, 8.933, 7.027], [4.069, 4.921, 8.121], [6.642, 7.373, 2.824], [5.205, 6.84, 0.152], [3.993, 8.056, 4.179], [7.585, 6.729, 9.287]]}}, "run_times": ["melt and quench on the learned potential PET-MAD-S 1.6 (with VASP's single points, to correct its pressure), 6 runs (97 to 102 atoms): 6,222 to 14,316 s each on 4 vCPUs (AMD EPYC, Intel Xeon).", "r²SCAN+rVV10 relaxation in VASP, 6 runs (97 to 102 atoms): 396 to 1,467 s each on 16 vCPUs (AMD EPYC, Intel Xeon).", "r²SCAN response to a field in VASP, 4 runs (97 to 102 atoms): 869 to 2,506 s each on 16 vCPUs (AMD EPYC, Intel Xeon).", "r²SCAN response to a field in VASP (again, by damped steps, as the Born charges had missed their sum rule) (97 atoms): 1,214 s on 16 vCPUs (Intel Xeon).", "r²SCAN+rVV10 force constants in VASP, 4 runs (97 to 102 atoms): 873 to 1,957 s each on 16 vCPUs (AMD EPYC, Intel Xeon).", "r²SCAN+rVV10 elastic constants in VASP, 6 runs (97 to 102 atoms): 2,163 to 4,188 s each on 16 vCPUs (AMD EPYC).", "HSE06 levels in VASP, 4 runs (97 to 102 atoms): 144 to 227 s each on 16 vCPUs (AMD EPYC, Intel Xeon).", "r²SCAN optical spectrum in VASP, 4 runs (97 to 102 atoms): 573 to 974 s each on 16 vCPUs (AMD EPYC, Intel Xeon)."]}